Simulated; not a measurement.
{"formula": "Na4Ca2SiP4", "space_group": "Cc", "property": "spin–orbit splittings at the band edges", "method": {"name": "r²SCAN with spin–orbit coupling", "program": "dft", "known_error": "In our tests on 11 semiconductors with no atom heavier than tellurium, r²SCAN's split-off energies were typically 5% under the measured ones (in Carrier and Wei, arXiv:cond-mat/0403409), while its gaps are usually too narrow, and its spin splittings have had only one test against measurement (Sakano et al., arXiv:1205.3005)."}, "notes": ["The bands, and so the gap, were made self-consistent with spin–orbit coupling, with no atom moved.", "The remaining notes are on the crystal's structure and ground state.", "The gap in r²SCAN is typically 20 to 30% too narrow, by our tests."], "structure": {"cell": {"a": 9.124, "b": 15.721, "c": 6.974, "beta": 92}, "sites": [["Na", "4a", 0, 0.0721, 0], ["Na", "4a", 0.0819, 0.4246, 0.5467], ["Na", "4a", 0.0821, 0.2346, 0.7079], ["Na", "4a", 0.2957, 0.3544, 0.0244], ["Ca", "4a", 0.0011, 0.2623, 0.2087], ["Ca", "4a", 0.2867, 0.025, 0.7038], ["Si", "4a", 0.2946, 0.1663, 0.3198], ["P", "4a", 0.0859, 0.0967, 0.408], ["P", "4a", 0.2872, 0.302, 0.423], ["P", "4a", 0.2936, 0.162, 0.9917], ["P", "4a", 0.494, 0.095, 0.4417]], "relaxed_in": "r²SCAN", "starting_structure": "a calculated one from the Materials Project"}, "values": {"r²SCAN_gap_without_the_coupling_eV": 1.32, "r²SCAN_gap_with_the_coupling_eV": 1.32, "valence_top_at": "Γ", "conduction_bottom_at": "Γ", "valence_spin_splitting_meV": 0, "valence_spin_splitting_coefficient_α_eV_Å": "under 0.05", "conduction_spin_splitting_meV": 0, "conduction_spin_splitting_coefficient_α_eV_Å": "under 0.05"}, "ground_state": {"method": "r²SCAN", "program": "dft", "energy_above_hull_meV_per_atom": 0, "magnetic_order": "none"}, "notes_on_the_results": {"notes": ["Without the coupling, neither edge is a threefold level that lies clear of the other bands, so no split-off energy is given.", "Spins at the valence edge: the band's two branches lie within 1 meV of each other. Near Γ they have no splitting that is linear in k, or one with a coefficient under 0.05 eV Å. The fit gives about 0.039, which is too small to be resolved here.", "Spins at the conduction edge: the band's two branches lie within 1 meV of each other. Near Γ they have no splitting that is linear in k, or one with a coefficient under 0.05 eV Å."]}, "run_times": {"this_property": ["r²SCAN+SOC single point with band energies (22 atoms, 24 k-points, with a search for the band edges over many further k-points): 69 s on 16 vCPUs (AMD EPYC)."]}}